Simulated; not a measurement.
{"formula": "TbNi4Au", "space_group": "F-43m", "property": "surface energy and work function", "of": {"face": "(1 1 1)", "terminations": ["3 Ni, with Au at 1.50 Å beneath it as cut", "Tb, with Ni at 0.51 Å beneath it as cut"]}, "method": {"name": "r²SCAN on a slab", "program": "our DFT code", "known_error": "In our r²SCAN tests on four faces of Fe and Ni, work functions were 0.25 to 1.0 eV too low, and Fe's mean surface energy matched measurement; other magnets' are untested."}, "notes": ["The slab was started in the crystal's magnetic order, and no other was tried at the face.", "The surface stress is rough: in our test on one face of a metal, it went from 0.8 to 1.9 N/m with the mesh and the thickness.", "The moments are sizes, for each element's outermost atoms, however deep those lie. Each is within a sphere whose radius is about 0.4 of its atom's shortest bond, so a change in that bond at the face changes the value by that alone.", "The cut breaks 28.9 Tb–Ni (2.87 Å), 14.5 Ni–Au (2.87 Å), 14.5 Ni–Ni (2.47 Å) and 4.8 Tb–Au (3.00 Å) bonds per nm², for the two new faces together.", "The slab's two sides differ, so its energy and stress are their means, and any pair of numbers is in the order of the terminations.", "The slab is bare and stoichiometric. A learned potential (PET-OMat) chose its cut and starting positions, from which r²SCAN relaxed it, with its middle held. A reconstruction may have been missed, and no other thickness was tried.", "The values leave out spin–orbit coupling.", "The remaining notes are on the crystal's structure and ground state.", "Tb is calculated as trivalent, with its 4f electrons held in the core, so their moment and levels are left out. Its PAW file is pslibrary's, regenerated with an added f projector that was set by agreement with VASP.", "The ground state's values with spin–orbit coupling are our DFT code's without it, plus the changes that VASP finds in r²SCAN, since our DFT code can't add it with our PAW files that hold 4f electrons in the core."], "caution": "The crystal's structure or ground state is in some doubt; see the notes after the results.", "values": {"mean_surface_energy_J_per_m2": 1.84, "work_function_eV": [4.63, 2.91], "mean_tensile_surface_stress_averaged_over_directions_N_per_m": 1.6, "outer_atoms_move_out_from_slab_middle_A": [{"Ni": -0.06}, {"Tb": -0.06}], "moment_within_spheres_of_topmost_atoms_μB": [{"Ni": 0.62}, {"Ni": 0.33}], "their_moment_within_spheres_in_the_crystal_μB": [{"Ni": 0.42}, {"Ni": 0.42}]}, "structure": {"cell": {"a": 6.924}, "sites": [["Tb", "4a", 0, 0, 0], ["Ni", "16e", 0.6241, 0.6241, 0.6241], ["Au", "4c", 0.25, 0.25, 0.25]], "relaxed_in": "r²SCAN", "starting_structure": "a calculated one from the Materials Project", "slab": {"atoms": 18, "thickness_A": 12.0, "surface_cell": {"a": 4.9, "b": 4.9, "gamma": 120.0}}}, "ground_state": {"method": "r²SCAN", "program": "our DFT code", "energy_above_hull_meV_per_atom": 27, "magnetic_order_without_4f_moments": "ferromagnetic"}, "notes_on_the_results": {"notes": ["Another cut of this face gives 1.82 J/m², as the mean of its two sides.", "The remaining notes are on the crystal's structure and ground state.", "Learned potentials relaxed some other structures of this formula and put them higher, and DFT didn't calculate them, so one may still be lower.", "DFT often gives a metal weak moments, outside its 4f shells, that the real one lacks, so this one's may not be real. In the real crystal, ordered 4f spins can induce such weak moments, and set their order."]}, "run_times": {"this_property": ["The learned potential PET-OMat, first guess at the structure, which DFT may not use (6 atoms): 12 s on 4 vCPUs (AMD EPYC).", "The learned potential PET-OMat, screening and relaxations of candidate slabs, 3 runs (at most 96 atoms): from 46 s (1 face) to 2.2 min (7 faces) on 16 vCPUs (AMD EPYC), summing to 4.0 min.", "Our DFT code, r²SCAN relaxation in a fixed cell, 6 runs (spin-polarised, cell with vacuum): from 29 s (18 atoms, 64 k-points, 4 steps) to 3.3 min (30 atoms, 48 k-points, 4 steps) on 16 vCPUs (AMD EPYC), summing to 10 min.", "Our DFT code, r²SCAN single point, 8 runs (spin-polarised): from 26 s (18 atoms, 144 k-points, cell with vacuum) to 3.5 min (30 atoms, 96 k-points, cell with vacuum) on 16 vCPUs (AMD EPYC), summing to 16 min.", "Our DFT code, r²SCAN single point, 2 runs (6 atoms, spin-polarised): 5.1 min (2,448 k-points) and 5.7 min (2,736 k-points) on 4 vCPUs (AMD EPYC).", "Together these used 8.8 vCPU-hours.", "These runs were for 6 cuts of its faces together."]}}